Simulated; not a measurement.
{"formula": "FeGeF4", "space_group": "C2/c", "property": "relaxed structure and formation energy", "method": {"name": "r²SCAN+U+rVV10 (U = 2.5 eV on Fe)", "program": "dft", "known_error": "On oxides and halides with a U in our tests, it missed measured formation enthalpies by 0.03 eV per atom and volumes by 2% on average; but in 131 F-rich crystals, r²SCAN+rVV10, mostly without a U, made every volume smaller than the measured one, by 6% on average. Its competing phases and elements may have used one too. Put on one zero, their energies agreed within 0.13 meV per atom in nine of ten, but about one magnetic run in fifty ended in another state."}, "notes": ["A learned potential took the relaxation's first steps, and DFT finished it. No distortion of lower symmetry was looked for, except any that an order of spins or orbitals brings, so the crystal may be unstable against one.", "The hull is built from a list of measured and predicted phases of these elements, in the same method. Most of those were relaxed by a learned potential and then loosely by DFT, which in a few left the potential's cell as it was.", "The energies of the metals with a U, and of O₂, F₂ and Cl₂, each have a shift that is fitted to measured formation enthalpies.", "In our tests on fluorides of Cr and Co, the method favoured the metal's higher valence by about 0.2 eV per metal atom, which bears on the energy above the hull.", "A label such as F1 counts that element's sites, in the structure's order.", "The formation energy is relative to Fe's fitted energy, diamond Ge and F₂'s fitted energy.", "Our list of phases has no other structure of this formula, so none was compared.", "Its gap is called direct or indirect in the zone of the magnetic cell, which is twice as large as the crystal's primitive cell and folds its bands.", "In our tests on five chlorides and bromides, the gap in r²SCAN with a U was up to 1.5 eV too narrow. We have tested no fluoride, whose gap may be several eV too narrow.", "r²SCAN+U+rVV10 can choose the wrong magnetic order, or give one to a crystal that really has none."], "caution": "Some of these results are doubtful; see the notes after them.", "values": {"formation_energy_eV_per_atom": -2.268, "energy_above_hull_meV_per_atom": 131, "band_gap_eV": 3.01, "gap_is_direct": true, "least_direct_gap_eV": 3.01, "density_g_per_cm3": 4.08, "volume_Å3_per_atom": 13.86, "magnetic_order": "antiferromagnetic", "kind_of_order_is_decided_in_this_method": true, "net_moment_μB_per_formula_unit": 0.0, "dimensions_of_bonding": 2, "is_polar": false, "nearest_neighbours_Å": {"Fe–F": 1.94, "Ge–F": 1.95}, "neighbours": {"Fe": "6 F (2 at 1.94 and 4 at 2.18 Å, the nearest two 116° apart) [FeF₆ octahedron, uneven bonds, angles 80 to 116°]", "Ge": "4 F (2 at 1.95 and 2 at 2.04 Å) [GeF₄, all to one side, with angles of 84, 85, 88 and 164°]", "F1": "1 Ge at 1.95 Å and 2 Fe at 2.18 Å", "F2": "1 Fe at 1.94 Å and 1 Ge at 2.04 Å (Fe–F–Ge 150°)"}, "shortest_distances_of_other_pairs_Å": {"Fe–Fe": 3.19, "Ge–Ge": 3.32, "Fe–Ge": 3.68}, "lowest_mixture_of_other_formulas": [{"formula": "FeGeF6", "space_group": "P-1", "share_of_atoms": 0.667, "formation_energy_eV_per_atom": -2.647, "structure_is_from": "Alexandria"}, {"formula": "FeF2", "space_group": "P4_2/mnm", "share_of_atoms": 0.25, "formation_energy_eV_per_atom": -2.537, "structure_is_from": "the Materials Project"}, {"formula": "Ge", "share_of_atoms": 0.083}], "energy_above_that_mixture_meV_per_atom": 131}, "structure": {"cell": {"a": 6.869, "b": 13.56, "c": 4.599, "beta": 129.04}, "sites": [["Fe", "4e", 0, 0.1854, 0.25], ["Ge", "4e", 0, 0.5884, 0.25], ["F", "8f", 0.1425, 0.3087, 0.6404], ["F", "8f", 0.1839, 0.1095, 0.7094]], "relaxed_in": "r²SCAN+U+rVV10 (U = 2.5 eV on Fe)", "before_relaxation": {"source": "a calculated one from the Alexandria database", "space_group": "C2/c", "cell": {"a": 7.063, "b": 14.08, "c": 4.72, "beta": 129.53}, "sites": [["Fe", "4e", 0, 0.1858, 0.25], ["Ge", "4e", 0, 0.5943, 0.25], ["F", "8f", 0.1479, 0.3052, 0.6436], ["F", "8f", 0.1874, 0.1075, 0.7021]]}}, "notes_on_the_results": {"notes": ["Through its 6 F, Fe shares edges with 2 Fe, and corners with 6 Ge. Through its 4 F, Ge shares corners with 6 Fe.", "The strongest bonds, judged by their lengths, form layers, and the shortest contact between those is Ge–Ge at 3.32 Å.", "The relaxed crystal is itself among the listed phases, one from Alexandria.", "Occupations of the d shells' natural orbitals, out of 1 for each spin, with U = 2.5 eV on Fe: Fe, majority 1.00 × 3, 0.99 × 2 and minority 0.99, 0.09, 0.07, 0.04, 0.03.", "The electrons with a U may settle in several states, and this is the lowest that a search found in this cell."]}, "run_times": {"relaxation_and_ground_state": ["The learned potential PET-OMat, first guess at the structure, which DFT may not use (12 atoms): 9 s on 4 vCPUs (Intel Xeon).", "r²SCAN+U+rVV10 single point, 8 runs (12 atoms): from 8 s (60 k-points, light settings) to 21 s (60 k-points, spin-polarised, light settings) on 4 vCPUs (AMD EPYC), summing to 2.1 min.", "r²SCAN+U+rVV10 single point, 11 runs (spin-polarised, light settings): from 8 s (24 atoms, 30 k-points) to 23 s (48 atoms, 28 k-points) on 16 vCPUs (AMD EPYC), summing to 1.9 min.", "r²SCAN+U+rVV10 search for the lowest filling of the orbitals (12 atoms, 15 k-points, spin-polarised, light settings): 36 s on 4 vCPUs (AMD EPYC).", "r²SCAN+U+rVV10 search for the lowest filling of the orbitals (24 atoms, 12 k-points, spin-polarised, light settings): 13 s on 16 vCPUs (AMD EPYC).", "r²SCAN+U+rVV10 relaxation, 4 runs (spin-polarised): from 8 s (12 atoms, 60 k-points, 2 steps) to 32 s (24 atoms, 120 k-points, 2 steps) on 16 vCPUs (AMD EPYC), summing to 76 s.", "r²SCAN+U+rVV10 single point with band energies, 3 runs (24 atoms, 120 k-points, spin-polarised): from 28 s (bands at 30 k-points) to 45 s (bands at 115 k-points) on 16 vCPUs (AMD EPYC), summing to 1.8 min.", "Together these used 93 vCPU-minutes."]}}